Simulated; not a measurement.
{"title": "Selective deposition: MoF₆ [molybdenum hexafluoride] on a layer of the inhibitor Si(nPr)(OMe)₃ [trimethoxy(propyl)silane] on bare Mo(110)", "layer": {"each_molecule_binds_by": "Si(nPr)(OMe)₃ → SiC₅H₁₃O₂* + CH₂O* + ½ H₂", "molecules_in_the_full_cell": 3, "molecules_per_nm2": 2.0, "note": "The layer is taken as given here, whether or not it would form and last at a process's temperature."}, "notation": "A star marks what is bound to the surface, and an inhibitor's group is written as its formula in square brackets.", "series": [{"series": "Selective deposition: MoF₆ [molybdenum hexafluoride] on a layer of Si(nPr)(OMe)₃ [trimethoxy(propyl)silane] on each surface", "what_changes": "the surface"}, {"series": "Selective deposition: each precursor on a layer of Si(nPr)(OMe)₃ [trimethoxy(propyl)silane] on bare Mo(110)", "what_changes": "the precursor"}, {"series": "Selective deposition: MoF₆ [molybdenum hexafluoride] on a layer of each inhibitor on bare Mo(110)", "what_changes": "the inhibitor"}], "method": {"slab": "The slab was cut from the bulk crystal, with 4 atomic layers. The lowest 2 are held at the bulk's places. Its pattern was then repeated in a wider cell. Learned potentials proposed the layer's packing. For this record DFT relaxed all but the 44 held atoms of the slab's 163 (Mo₈₈Si₃C₁₈H₄₅O₉), in a periodic cell of 12.96 by 13.34 Å at 117° (1.54 nm²) that is 27.5 Å high. Those atoms and that height are the full layer's.", "dft": "Plane-wave PAW DFT, with a cutoff of 570 eV (around which the plane waves fade out), a 2×2 mesh of k-points shifted from Γ by 0.5 and 0.5 of a step, Gaussian smearing of 0.2 eV and a dipole correction. Each gas is one molecule in a box, at the same cutoff. Structures were converged on r²SCAN+rVV10's own forces, to 0.05 eV/Å, or at worst 0.1, unless a doubt says otherwise, by our optimiser, in which a learned potential only chooses the next point. Each energy is then a single point with a search for lower electronic states, magnetic ones included. The values in optB88-vdW and rev-vdW-DF2 are such single points on r²SCAN+rVV10's structures, and not those methods' own minima or saddles.", "search": "The structures were proposed by the potential PET-MAD (PET-MAD-S 1.6, learned from r²SCAN without spin), with D3(BJ) added. For binding, the whole precursor was dropped on the layer from up to 32 starts, and the lowest were briefly annealed with the layer. A reaction's own start counts as bound too, unless the potential's way in to it has a hump that would hinder it. A lower start behind such a hump is noted, or listed as a reaction if it binds by over 1.8 eV. Each search's energies count from the lowest, in DFT, of a few forms of the layer alone, among them any lower one that it had itself made. These reactions were searched, unless a note says otherwise: the sort that is fastest on the clean face and up to two others, at the roomiest places that the layer leaves, and the likeliest of a few sorts of attack on the inhibitor. For each, the precursor was lowered into the layer from up to 32 starts, held with its bonds half made, and annealed. The lowest structures were climbed to saddles, or scanned along those bonds. Where the top was low, the precursor was also drawn back out by stages, to look for a higher point on its way in. DFT then converged the best path's top and its products, but didn't follow the path between them. A saddle has a negative curvature in DFT along the reacting bonds, and may have soft unstable motions besides. Where none was reached, the top is a structure that springs held, without the springs' energy, which can lie above or below the true saddle. Where the way in has a top too, the values are for the one whose free energy at 500 K is estimated to be higher, and each rate takes whichever is higher by its own method and temperature. A second learned potential also annealed some of the best structures, and its structure is used where DFT found that clearly lower. A lower pose or path, or another reaction altogether, may exist.", "states": "All of these are r²SCAN+rVV10's, unless a key names another method. An atom's number is its place in the cell, and a bonded neighbour is any atom within about 1.3 times the sum of the covalent radii, which at a saddle can be a mere contact. Energies count from the surface before the step, with any arriving gas far away. Atoms' moments are Hirshfeld's. The dipole is the whole cell's, and is positive where its positive end is on top. The room above a site is the mean distance to the inhibitors' nearest heavy atom from points 1.5, 3 and 4.5 Å above it, each counted up to 6 Å. Positions are those of the precursor and the atoms that hold it, with the vacuum along +z.", "rates": "Rates are by transition-state theory, from each named method's energies on r²SCAN+rVV10's structures, with a value for each temperature. The spread is the range of the methods' logarithms. rev-vdW-DF2 and optB88-vdW are close kin, so their agreement shows little. Gases are ideal, with their translation, rigid rotation, symmetry number and spin. Vibrations from the clean face are r²SCAN+rVV10's harmonic ones for the same sort of state without the inhibitor, so they leave out any entropy that crowding takes. Estimated vibrations come from a rule of ours, which turns a gas's rigid motions into soft vibrations and is fitted to calculated ones, so their prefactors are only typical ones. On 919 calculated states, most of them outside that fit, it misses the free energy's thermal part by 12% on average (about 13-fold in a rate at 280 °C), and by far more with bulky ligands, so it's shifted to match a like calculated state where there is one. Every site is taken to cover 0.2 nm², to match the calculated one, to ignore its neighbours and to trap each molecule that strikes it while it's empty. Desorption follows from that by detailed balance. “At once” marks a constant over kT/h, about 10¹³ s⁻¹, where this theory fails and no spread is given. A reaction's rate is how fast an unreacted site is converted for good, if that were its only reaction. A product can fall back until its by-product leaves, or until a further step uses it up, which is assumed to take a second. Only the time that a site spends unreacted is counted, so a rate can exceed that step's. A reaction with no barrier, whose product lies below the bound molecule, is taken straight from the gas, with no wait as that molecule, so its rate is an upper limit. The rate includes the wait for a molecule, so it can't exceed the collisions, and methods that all reach that limit may still differ on the barrier. Tunnelling, other conformers and a weakly bound molecule's free gliding are left out, so the spread isn't the whole error. These are single steps on an ideal face, and not rates of growth. An unbonded top on the way in has a loose molecule's estimate, plus 0.14 eV at 500 K, which is the mean excess of six such tops' own vibrations on oxides."}, "known_errors": ["A second check judged r²SCAN+rVV10's mean errors by pass marks that we fixed beforehand. Its measurements are mostly of small molecules, and its desorptions mostly of weakly bound ones, near 200 K. The 55 free-energy barriers to desorption from metals were 22% off, mostly too high, which passes, but is no better than guessing one value for all (rev-vdW-DF2 was 30% off, mostly too low, and misses). Without Au and Ag r²SCAN+rVV10's error is 32%, which would miss. The 31 on bare oxides and graphite were 18% off, which passes (rev-vdW-DF2 was 29% off, and misses). The 20 prefactors of desorption were 1.5 decades off, mostly too high, which only just passes, but is no better than guessing one value for all. The 16 free-energy barriers to a first reaction on metals were 26% off, mostly too low, which misses (rev-vdW-DF2 was 26% off, mostly too low, and misses). The 14 free-energy barriers to a layer's decomposition on metals were 51% off, mostly too high, which misses, and is no better than guessing one value for all (rev-vdW-DF2 was 50% off, and misses). The worst was four times too high, in a perfect layer that left its fragments no free site, and 3 more layers gave no value. The 10 chances that a precursor reacts at a collision were 4.2 decades off, too high in 8, which misses, and is no better than guessing one value for all (rev-vdW-DF2 was 4.0 decades off, too high in 8, and misses). About half of those references are our estimates from the dose that saturates a face, whereas the calculation is for its best site. The 12 chances that H₂ or CH₄ reacts at a collision with a metal were 1.6 decades off, too high in 12, which passes (rev-vdW-DF2 was 1.0 decades off, too high in 10, and passes). The 43 full layers' densities were 27% off, which misses. On metals the outcome was right for 42 of 43 molecules that react on heating, and 18 of 27 that leave whole, which misses. Another 5 of its slowest cases hadn't ended. No rate was checked for a precursor of Mo, Ru or Hf, on a native oxide, or for any precursor on a layer.", "The layer is one packing in a small periodic cell, on an ideal slab, and a missing molecule repeats in every cell. A real layer has a range of gaps, and boundaries and dirt, and can spread aside to make room. A co-reactant can also change it, as by hydrolysing a silane's remaining ligands. So these numbers don't say whether a real film grows. No barrier in a layer has been checked against a measurement.", "Forty cases on layers were searched again, from another seed and with twice the effort. In r²SCAN+rVV10, 76 bound states moved by 0.06 eV on average (5% of the binding), and three were lower by 0.2 to 0.9 eV. 126 reactions' tops moved by 0.15 eV (13% of their mean distance from the gas's level): 12 were lower by 0.2 to 1.3 eV, and 14 higher by 0.2 to 1.0. Both searches share their potentials and their rules for sites, and can miss the same path.", "Outside the rates, energies are electronic ones, extrapolated to no smearing, with no zero-point, thermal or entropy terms and no spin–orbit coupling. They hold for this slab and coverage, and the slab's size wasn't varied for this case.", "These are calculated steps on ideal slabs, and no forecast of whether or where a film grows, even where the methods agree. A rule that we built on such steps called 22 of 50 published cases of selective deposition rightly (44%), where always saying “no selectivity” gets 25."], "on_the_full_layer": {"the_layer_alone": {"room_above_the_roomiest_site_Å": 2.8, "work_function_eV": 2.99, "dipole_e_Å": 1.58}, "binding": {"doubts": ["Some of these results are doubtful; see the notes after them."], "value": {"quantity": "adsorption energy of the whole precursor, which is negative where it binds", "eV": {"r²SCAN+rVV10": -2.12, "optB88-vdW": -2.03, "rev-vdW-DF2": -1.72}, "agreement": "The slab's 3 methods with dispersion agree on the sign, and span 0.40 eV, or 19% of r²SCAN+rVV10's value."}, "held_by": "the charge that it has traded with the surface, with no bond or hydrogen bond, going by distances", "shortest_distances_Å": {"its F to an inhibitor's H": 2.16}, "height_of_its_Mo_above_the_undisturbed_layer's_highest_heavy_atom_Å": 0.1, "bader_charge_of_the_bound_molecule_e": -0.97, "notes_on_the_results": {"doubts": ["The bound precursor is partly or wholly an ion, with no bond to the face or the layer. Such ions repel, so this binding holds only for about one to a cell, and doesn't show that they would fill the sites. No hybrid checked that transfer of charge, which semilocal functionals tend to overstate."]}}, "reactions": [{"sort": "a reaction in which its Mo–F bond parts", "equation": "MoF₆ → its products* (Mo–F parted)"}, {"sort": "the precursor's entry between the inhibitors, where it reacted as DFT relaxed it", "equation": "MoF₆ → its products* (Mo–F parted), between the inhibitors"}], "not_searched": ["No further reaction was searched, since in the learned potential the precursor reacts freely with the face itself."], "rates": {"celsius": [250, 400, 550], "gas_pressure_Pa": 10, "log10_collisions_with_a_site_per_second": [4.2, 4.1, 4.1], "the_whole_molecule": {"vibrations": "estimated", "entropy_of_adsorption_J_per_mol_K_at_400_C_and_1_bar": -142, "desorption": {"log10_prefactor_per_second_at_400_C": 15.3, "arrhenius_activation_energy_eV_at_400_C": {"r²SCAN+rVV10": 1.98, "rev-vdW-DF2": 1.58, "optB88-vdW": 1.89}, "log10_rate_constant_per_second": {"r²SCAN+rVV10": [-3.8, 0.5, 3.2], "rev-vdW-DF2": [0.1, 3.5, 5.6], "optB88-vdW": [-2.9, 1.2, 3.8], "spread": [3.9, 3.0, 2.4]}}, "log10_share_of_sites_taken_if_it_did_not_react": {"r²SCAN+rVV10": [0.0, 0.0, -0.1], "rev-vdW-DF2": [0.0, -0.1, -1.6], "optB88-vdW": [0.0, 0.0, -0.2], "spread": [0.0, 0.1, 1.5]}}, "reactions": [{"equation": "MoF₆ → its products* (Mo–F parted)"}, {"equation": "MoF₆ → its products* (Mo–F parted), between the inhibitors"}]}}, "run_times": ["annealing of the layer with the learned potential PET-MAD and D3(BJ), 2 runs (138 to 163 atoms): 267 to 391 s each on 16 vCPUs (Intel Xeon).", "search for the precursor's poses on the layer with the learned potential PET-MAD and D3(BJ), 2 runs (145 to 170 atoms): 879 to 1,132 s each on 16 vCPUs (AMD EPYC).", "search for the precursor's reaction in the layer with the learned potential PET-MAD and D3(BJ), 2 runs (145 to 170 atoms): 4,469 to 4,715 s each on 16 vCPUs (AMD EPYC).", "r²SCAN+rVV10 relaxation of a molecule in the DFT code, with the learned potential PET-MAD choosing the steps (7 atoms): 32 s on 8 vCPUs (AMD EPYC).", "r²SCAN+rVV10 single point of a molecule in the DFT code, with a search for lower electronic states (7 atoms): 32 s on 8 vCPUs (AMD EPYC).", "r²SCAN+rVV10 relaxation, with the learned potential PET-MAD choosing the steps, 10 runs (138 to 170 atoms): 110 to 2,737 s each on 16 vCPUs (AMD EPYC, Intel Xeon).", "anneals by molecular dynamics, and relaxations with a learned potential, and not DFT, 3 runs (145 to 170 atoms): 144 to 174 s each on one shared H100.", "r²SCAN+rVV10 single point, with a search for lower electronic states, 10 runs (138 to 170 atoms): 1,216 to 4,557 s each on 16 vCPUs (AMD EPYC, Intel Xeon).", "r²SCAN+rVV10 relaxation, with the learned potential PET-MAD choosing the steps, 5 runs (145 to 170 atoms): 536 to 3,759 s each on 32 vCPUs (AMD EPYC, Intel Xeon).", "r²SCAN+rVV10 single point, with a search for lower electronic states, 7 runs (145 to 170 atoms): 523 to 1,694 s each on 32 vCPUs (AMD EPYC, Intel Xeon).", "r²SCAN+rVV10 held relaxation, with the learned potential PET-MAD choosing the steps (170 atoms): 256 s on 16 vCPUs (AMD EPYC).", "a run of the DFT code that needed more memory (170 atoms): 1,305 s on 16 vCPUs (AMD EPYC).", "r²SCAN+rVV10 held relaxation, with the learned potential PET-MAD choosing the steps (170 atoms): 3,598 s on 32 vCPUs (Intel Xeon).", "r²SCAN+rVV10 search for a saddle in the DFT code, with the learned potential PET-MAD choosing the steps, 2 runs (170 atoms): 618 to 2,587 s each on 16 vCPUs (AMD EPYC, Intel Xeon).", "rev-vdW-DF2 single point, with a search for lower electronic states, 5 runs (138 to 170 atoms): 585 to 1,490 s each on 16 vCPUs (AMD EPYC, Intel Xeon).", "optB88-vdW single point, with a search for lower electronic states, 5 runs (138 to 170 atoms): 588 to 2,240 s each on 16 vCPUs (AMD EPYC, Intel Xeon).", "rev-vdW-DF2 single point of a molecule in the DFT code, with a search for lower electronic states (7 atoms): 16 s on 8 vCPUs (AMD EPYC).", "optB88-vdW single point of a molecule in the DFT code, with a search for lower electronic states (7 atoms): 19 s on 8 vCPUs (AMD EPYC).", "rev-vdW-DF2 single point, with a search for lower electronic states, 6 runs (145 to 170 atoms): 329 to 916 s each on 32 vCPUs (AMD EPYC, Intel Xeon).", "optB88-vdW single point, with a search for lower electronic states, 6 runs (145 to 170 atoms): 208 to 1,005 s each on 32 vCPUs (AMD EPYC, Intel Xeon)."]}